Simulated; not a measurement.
{"formula": "Ta2RuRh", "space_group": "I4/mmm", "property": "Mössbauer parameters", "of": {"nucleus": "99Ru"}, "method": {"name": "r²SCAN", "program": "dft", "known_error": "In our tests its isomer shifts missed 11 measured ones by 0.06 mm/s on average, of a range of 1.9."}, "notes": ["The parameters are for atoms at rest. Velocities are for the γ ray of 89.4 keV. The coupling is eQVzz, for the excited level's tabulated quadrupole moment Q of +231 mb (Stone, IAEA, INDC(NDS)-0833, 2021).", "The isomer shift is against Ru metal, from the density at the nucleus by a straight line that is fitted to the measured shifts of 11 sites. Four of those are complex ions, which we calculated in salts of our own choice. We haven't compared this nucleus's calculated couplings with measured ones.", "Spin–orbit coupling is left out, which can move the gradients at and beside Ta. In our tests it moved some heavy elements' by next to nothing, and Bi's in Bi₂Se₃ by over half."], "values": {"sites": {"Ru": {"isomer_shift_mm_per_s": 0.05, "quadrupole_coupling_mm_per_s": 0.08, "Vzz_1e21_V_per_m2": 1.06, "asymmetry": 0, "Vzz_axis": "along c"}}}, "structure": {"cell": {"a": 4.165, "c": 7.248}, "sites": [["Ta", "4d", 0, 0.5, 0.25], ["Ru", "2a", 0, 0, 0], ["Rh", "2b", 0, 0, 0.5]], "relaxed_in": "r²SCAN", "starting_structure": "a calculated one from the Alexandria database"}, "ground_state": {"method": "r²SCAN", "program": "dft", "energy_above_hull_meV_per_atom": 85, "magnetic_order": "none"}, "notes_on_the_results": {"notes": ["By Löwdin's projections, Ru's d orbitals hold 7.34 electrons, and dxy + dx²−y² − (dxz + dyz)/2 − dz² is 0.00, with z along the axis of Vzz. These counts move charge from anions to cations, so they compare only between sites with like neighbours, and to about 0.03 electron. A positive imbalance makes Vzz more positive, but uneven p orbitals, which aren't counted, often outweigh it."]}, "run_times": {"this_property": ["r²SCAN single point with electric field gradients (4 atoms, 16,000 k-points): 13 s on 16 vCPUs (AMD EPYC).", "r²SCAN single point with electric field gradients (4 atoms, 6,400 k-points): 21 s on 4 vCPUs (AMD EPYC).", "r²SCAN single point (4 atoms, 3,456 k-points): 23 s on 4 vCPUs (AMD EPYC).", "Together these used 6.4 vCPU-minutes."]}}